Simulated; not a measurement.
{"formula": "YAuAl2", "space_group": "Cmcm", "property": "relaxed structure and formation energy", "method": {"name": "r²SCAN", "program": "our DFT code", "known_error": "On alloys and other crystals with few anions or none in our tests, it missed measured formation enthalpies by 0.05 eV per atom and volumes by 1.5% on average. Its competing phases and elements may have used any of our builds. Put on one zero, their energies agreed within 0.13 meV per atom in nine of ten, but about one magnetic run in fifty ended in another state."}, "notes": ["A learned potential took the relaxation's first steps, and DFT finished it. No distortion of lower symmetry was looked for, except any that an order of spins or orbitals brings, so the crystal may be unstable against one.", "The values with spin–orbit coupling rest on a further run, with no atom moved. All the others leave it out. In our tests on six compounds, our DFT code and VASP differed by 0.01 eV per atom on average in the coupling's effect on the formation energy.", "The hull is built from a list of measured and predicted phases of these elements, in the same method. Most of those were relaxed by a learned potential and then loosely by DFT, which in a few left the potential's cell as it was.", "In our tests the cohesive energies of 22 transition metals missed by 0.4 eV per atom on average, and a compound carries its elements' errors in proportion.", "The states at the Fermi level are averaged over about 0.1 eV.", "The formation energy is relative to hcp Y (ferromagnetic in r²SCAN, unlike the real metal; the moments lower that metal by about 40 meV per Y atom), fcc Au and fcc Al.", "Our list of phases has no other structure of this formula, so none was compared."], "structure": {"cell": {"a": 4.412, "b": 10.305, "c": 6.796}, "sites": [["Y", "4c", 0, 0.0777, 0.25], ["Au", "4c", 0, 0.7907, 0.25], ["Al", "8f", 0, 0.3707, 0.0529]], "relaxed_in": "r²SCAN", "before_relaxation": {"source": "a calculated one from the Alexandria database", "space_group": "Cmcm", "cell": {"a": 4.449, "b": 10.355, "c": 6.807}, "sites": [["Y", "4c", 0, 0.0785, 0.25], ["Au", "4c", 0, 0.7913, 0.25], ["Al", "8f", 0, 0.3724, 0.0529]]}}, "values": {"formation_energy_eV_per_atom": -0.729, "energy_above_hull_meV_per_atom": 16, "cohesive_energy_eV_per_atom": 4.41, "band_gap_eV": 0.0, "states_at_fermi_level_per_eV_per_atom": 0.26, "unenhanced_sommerfeld_coefficient_mJ_per_K2_per_mol_of_atoms": 0.61, "density_g_per_cm3": 7.31, "volume_Å3_per_atom": 19.31, "magnetic_order": "none", "formation_energy_with_spin_orbit_eV_per_atom": -0.755, "band_gap_with_spin_orbit_eV": 0.0, "states_at_fermi_level_with_spin_orbit_per_eV_per_atom": 0.26, "dimensions_of_bonding": 3, "is_polar": false, "nearest_neighbours_Å": {"Au–Al": 2.65, "Y–Au": 2.96}, "neighbours": {"Y": "3 Au (1 at 2.96 and 2 at 3.11 Å), 10 Al (4 at 3.06, 2 at 3.30 and 4 at 3.35 Å) and 2 Y at 3.76 Å [2 more Au at 3.66 Å]", "Au": "6 Al (2 at 2.65 and 4 at 2.71 Å) and 3 Y (1 at 2.96 and 2 at 3.11 Å)", "Al": "3 Au (1 at 2.65 and 2 at 2.71 Å), 2 Al at 2.68 and 2.76 Å and 5 Y (2 at 3.06, 1 at 3.30 and 2 at 3.35 Å)"}, "lowest_mixture_of_other_formulas": [{"formula": "Y3Au4Al7", "space_group": "C2/m", "share_of_atoms": 0.7, "formation_energy_eV_per_atom": -0.75, "structure_is_from": "Alexandria"}, {"formula": "YAl2", "space_group": "Fd-3m", "share_of_atoms": 0.15, "formation_energy_eV_per_atom": -0.581, "structure_is_from": "the Materials Project"}, {"formula": "YAuAl", "space_group": "Pnma", "share_of_atoms": 0.15, "formation_energy_eV_per_atom": -0.885, "structure_is_from": "the Materials Project"}], "energy_above_that_mixture_meV_per_atom": 16}, "notes_on_the_results": {"notes": ["The relaxed crystal is itself among the listed phases, one from Alexandria.", "No lower state came from starting with parallel spins.", "Its electrons could fill whole bands, but these overlap the next by at least 1.43 eV."]}, "run_times": {"relaxation_and_ground_state": ["The learned potential PET-MAD, first guess at the structure, which DFT may not use (8 atoms): 10 s on 4 vCPUs (AMD EPYC).", "Our DFT code, r²SCAN single point, 5 runs (8 atoms): from 9 s (240 k-points, light settings) to 19 s (576 k-points) on 4 vCPUs (AMD EPYC), summing to 69 s.", "Our DFT code, r²SCAN relaxation, 2 runs (8 atoms): 10 s (240 k-points, 6 steps) and 10 s (576 k-points, 5 steps) on 16 vCPUs (AMD EPYC).", "Our DFT code, r²SCAN single point with band energies (8 atoms, 288 k-points, bands at 262 k-points): 8 s on 16 vCPUs (AMD EPYC).", "Our DFT code, r²SCAN single point with density of states (8 atoms, 144 k-points, 1,152-point k-mesh for the density of states): 5 s on 16 vCPUs (AMD EPYC).", "Our DFT code, r²SCAN+SOC single point with density of states (8 atoms, 144 k-points, 1,152-point k-mesh for the density of states): 19 s on 16 vCPUs (AMD EPYC).", "Together these used 19 vCPU-minutes."]}}